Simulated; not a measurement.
{"series": "Responses to fields and strains: HfO2 with 2n Al on cation sites and n anion vacancies, in a cell of 32 formula units, with the dopants filling adjacent cation planes in turn, normal to the polar phase's b axis, stress-free", "what_changes": "the number n", "about": "These values are gathered from the members' own records, and the series may have further members that aren't given here. A pair of members is compared in the methods that have both. The methods disagree on it if two put it in opposite orders, each by more than any stated margin, and it's otherwise too close to tell if one is within that margin. Signs are counted likewise. A percentage is null where the mean size is within the margin. Agreement between methods doesn't show that they're right.", "quantities": [{"quantity": "the polar phase's mean static permittivity", "methods_and_checks": ["DFT, for one domain at 0 K, from structures that the learned potential PET-MAD proposed. Each functional has its own relaxations. Against measurements, the static permittivity of stress-free cells in r²SCAN+rVV10 had errors of −31 to +145% (8 values) in HfO2 and its alloys and −11 to +27% (6 values) in ZrO2 and its alloys."], "members": [{"member": "n = 0 (Hf32O64)", "r²SCAN+rVV10": 20.9, "r²SCAN": 21.6, "PBEsol": 22.3, "LDA": 21.1, "HSE06": 20.8}, {"member": "n = 1 (Hf30Al2O63)", "r²SCAN+rVV10": 21.7, "r²SCAN": 22.5, "PBEsol": 23.0, "LDA": 21.7, "HSE06": 21.8}, {"member": "n = 2 (Hf28Al4O62)", "r²SCAN+rVV10": 21.7, "r²SCAN": 22.7, "PBEsol": 23.2, "LDA": 21.1, "HSE06": 22.6}], "agreement": {"margin": 0.2, "all methods": {"on_each_member's_sign": {"agree": 3, "disagree": 0}, "on_each_pair's_order": {"agree": 1, "disagree": 1, "too_close_to_tell": 1}}, "r²SCAN against r²SCAN+rVV10": {"on_each_member's_sign": {"agree": 3, "disagree": 0}, "on_each_pair's_order": {"agree": 2, "disagree": 0, "too_close_to_tell": 1}, "mean_difference": 0.833, "mean_absolute_difference_as_percent_of_the_mean_size": 3.9, "mean_absolute_difference_in_changes_between_members_as_percent_of_their_mean_size": 37.5}, "PBEsol against r²SCAN+rVV10": {"on_each_member's_sign": {"agree": 3, "disagree": 0}, "on_each_pair's_order": {"agree": 2, "disagree": 0, "too_close_to_tell": 1}, "mean_difference": 1.4, "mean_absolute_difference_as_percent_of_the_mean_size": 6.5, "mean_absolute_difference_in_changes_between_members_as_percent_of_their_mean_size": 25.0}, "LDA against r²SCAN+rVV10": {"on_each_member's_sign": {"agree": 3, "disagree": 0}, "on_each_pair's_order": {"agree": 1, "disagree": 0, "too_close_to_tell": 2}, "mean_difference": -0.133, "mean_absolute_difference_as_percent_of_the_mean_size": 1.2, "mean_absolute_difference_in_changes_between_members_as_percent_of_their_mean_size": 100.0}, "HSE06 against r²SCAN+rVV10": {"on_each_member's_sign": {"agree": 3, "disagree": 0}, "on_each_pair's_order": {"agree": 2, "disagree": 0, "too_close_to_tell": 1}, "mean_difference": 0.3, "mean_absolute_difference_as_percent_of_the_mean_size": 1.7, "mean_absolute_difference_in_changes_between_members_as_percent_of_their_mean_size": 125.0}}}, {"quantity": "the polar phase's e33, in C/m²", "methods_and_checks": ["DFT, for one domain at 0 K, from structures that the learned potential PET-MAD proposed. Each functional has its own relaxations. Signs are for an axis along the polarisation, as counted from the fluorite structure. This quantity wasn't checked against measurements in HfO2 or ZrO2."], "members": [{"member": "n = 0 (Hf32O64)", "r²SCAN+rVV10": -1.4, "r²SCAN": -1.27, "PBEsol": -1.34, "LDA": -1.47, "HSE06": -1.3}, {"member": "n = 1 (Hf30Al2O63)", "r²SCAN+rVV10": -1.62, "r²SCAN": -1.58, "PBEsol": -1.59, "LDA": -1.65, "HSE06": -1.65}, {"member": "n = 2 (Hf28Al4O62)", "r²SCAN": -1.43, "PBEsol": -1.43, "LDA": -1.47, "HSE06": -1.62}]}, {"quantity": "the polar phase's d33 with its plane clamped, in pm/V", "methods_and_checks": ["DFT, for one domain at 0 K, from structures that the learned potential PET-MAD proposed. Each functional has its own relaxations. Signs are for an axis along the polarisation, as counted from the fluorite structure. This quantity wasn't checked against measurements in HfO2 or ZrO2."], "members": [{"member": "n = 0 (Hf32O64)", "r²SCAN+rVV10": -3.42, "r²SCAN": -3.1, "PBEsol": -3.42, "LDA": -3.64, "HSE06": -3.11}, {"member": "n = 1 (Hf30Al2O63)", "r²SCAN+rVV10": -4.19, "r²SCAN": -4.27, "PBEsol": -4.3, "LDA": -4.17, "HSE06": -4.56}, {"member": "n = 2 (Hf28Al4O62)", "r²SCAN": -3.97, "PBEsol": -4.18, "LDA": -4.12, "HSE06": -4.49}]}, {"quantity": "the tetragonal phase's mean static permittivity", "methods_and_checks": ["DFT, for one domain at 0 K, from structures that the learned potential PET-MAD proposed. Each functional has its own relaxations. Against measurements, the static permittivity of stress-free cells in r²SCAN+rVV10 had errors of −31 to +145% (8 values) in HfO2 and its alloys and −11 to +27% (6 values) in ZrO2 and its alloys."], "members": [{"member": "n = 0 (Hf32O64)", "r²SCAN+rVV10": 79.6, "r²SCAN": 122.1, "PBEsol": 85.4, "LDA": 56.2, "HSE06": 81.3}, {"member": "n = 1 (Hf30Al2O63)", "note": "In r²SCAN, PBEsol and HSE06 the tetragonal cell has distorted with the cell's own period, and only 65 to 72% of the Hf and Zr that could have eight bonds keep them. That can halve its permittivity. The other methods are in a less distorted form. In r²SCAN+rVV10 the tetragonal cell would deform if it were wholly free, so its permittivity is only that of a held cell. The other methods weren't tested for that. The tetragonal phase's ions don't respond linearly to fields of ±1 MV/cm in r²SCAN+rVV10, so its linear values may hold only for much smaller ones.", "PBEsol": 41.5, "LDA": 42.8, "HSE06": 34.9}, {"member": "n = 2 (Hf28Al4O62)", "note": "In every method the tetragonal cell has distorted with the cell's own period, and only 57 to 76% of the Hf and Zr that could have eight bonds keep them. That can halve its permittivity.", "r²SCAN+rVV10": 33.0, "r²SCAN": 32.4, "PBEsol": 33.9, "LDA": 34.9, "HSE06": 28.0}]}, {"quantity": "the monoclinic phase's mean static permittivity", "methods_and_checks": ["DFT, for one domain at 0 K, from structures that the learned potential PET-MAD proposed. Each functional has its own relaxations. Against measurements, the static permittivity of stress-free cells in r²SCAN+rVV10 had errors of −31 to +145% (8 values) in HfO2 and its alloys and −11 to +27% (6 values) in ZrO2 and its alloys."], "members": [{"member": "n = 0 (Hf32O64)", "r²SCAN+rVV10": 17.3, "r²SCAN": 17.6, "PBEsol": 18.2, "LDA": 17.5, "HSE06": 17.0}, {"member": "n = 1 (Hf30Al2O63)", "r²SCAN+rVV10": 17.5, "r²SCAN": 17.6, "PBEsol": 18.4, "LDA": 17.4, "HSE06": 16.9}, {"member": "n = 2 (Hf28Al4O62)", "r²SCAN+rVV10": 16.5, "r²SCAN": 16.7, "PBEsol": 17.3, "LDA": 16.6, "HSE06": 16.1}], "agreement": {"margin": 0.2, "all methods": {"on_each_member's_sign": {"agree": 3, "disagree": 0}, "on_each_pair's_order": {"agree": 2, "disagree": 0, "too_close_to_tell": 1}}, "r²SCAN against r²SCAN+rVV10": {"on_each_member's_sign": {"agree": 3, "disagree": 0}, "on_each_pair's_order": {"agree": 2, "disagree": 0, "too_close_to_tell": 1}, "mean_difference": 0.2, "mean_absolute_difference_as_percent_of_the_mean_size": 1.2, "mean_absolute_difference_in_changes_between_members_as_percent_of_their_mean_size": 20.0}, "PBEsol against r²SCAN+rVV10": {"on_each_member's_sign": {"agree": 3, "disagree": 0}, "on_each_pair's_order": {"agree": 2, "disagree": 0, "too_close_to_tell": 1}, "mean_difference": 0.867, "mean_absolute_difference_as_percent_of_the_mean_size": 5.1, "mean_absolute_difference_in_changes_between_members_as_percent_of_their_mean_size": 10.0}, "LDA against r²SCAN+rVV10": {"on_each_member's_sign": {"agree": 3, "disagree": 0}, "on_each_pair's_order": {"agree": 2, "disagree": 0, "too_close_to_tell": 1}, "mean_difference": 0.0667, "mean_absolute_difference_as_percent_of_the_mean_size": 0.8, "mean_absolute_difference_in_changes_between_members_as_percent_of_their_mean_size": 30.0}, "HSE06 against r²SCAN+rVV10": {"on_each_member's_sign": {"agree": 3, "disagree": 0}, "on_each_pair's_order": {"agree": 2, "disagree": 0, "too_close_to_tell": 1}, "mean_difference": -0.433, "mean_absolute_difference_as_percent_of_the_mean_size": 2.5, "mean_absolute_difference_in_changes_between_members_as_percent_of_their_mean_size": 30.0}}}]}